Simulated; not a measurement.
{"material": "amorphous SiO₂/largely crystalline HfO₂ with an oxide layer of 75% Ge and 25% Ba", "family": "dipole layers between amorphous silica and largely crystalline hafnia", "design": {"dopant": "Ba", "codopant": "Ge", "share": 75}, "added_cations_1e14_per_cm2": {"Ba": 1.81, "Ge": 5.44}, "method": "Learned potentials made this structure. NEP89 quenched the two films, and PET-MAD relaxed them, and then, with every mass set to 25 u, melted the middle of the stack at 5000 K, held it at 3200 K for 4.5 ps, cooled it to 1400 K in 9 ps and then to 100 K, and relaxed it. r²SCAN at 500 eV (PAW, Γ point, dipole correction) then relaxed it for up to 12 steps, towards 0.12 eV/Å. Atoms tagged 0 stayed where the potentials put them, and those tagged 2 moved as one body. The undoped stacks' and crystalline oxides' values were calculated beforehand in the DFT code, with the same PAW files. A threshold shift is the vacuum step of a blank, which is the same stack with a layer of HfO₂, less this stack's.", "check_against_measurements": "This method missed its check: for six elements, differences between mean shifts were 0.32 V off, where 0.25 was allowed and predicting no change gives 0.44. That supports a large change's direction, and not its size. The other quantities are unchecked. No measured shift was compared for Ba. No measured shift was compared for Ge.", "limits": "There is no silicon channel, gate metal or fixed charge, and the layer was put at the interface by hand. The potentials have no explicit long-range electrostatics. PET-MAD's energies favour large dipoles more than r²SCAN's do, so it probably exaggerates differences between layers. The slab's free faces can set its gap. The melt's height is fixed by an assumed volume for each oxide, which the added thickness mostly repeats.", "note": "This is one small glass. Its step scatters from glass to glass by 0.6 to 1.2 V, depending on the layer, so only the mean of many is a prediction. A state's shares are as the DFT code divides it among the atoms, and another division would give other shares.", "zero_of_the_shifts": "The blank only adds HfO₂ to HfO₂, which should shift nothing, yet its vacuum step lies 0.26 ± 0.05 V from that of the stack with no layer, for an unknown cause. So the zero of these shifts is unsure by about that much, and those from the blank were mostly more negative than the measured ones.", "threshold_shift_of_all_cells_V": {"mean": -0.513, "standard_error": 0.077, "cells": 126, "mean_from_the_stack_with_no_layer": -0.243}, "r2SCAN": {"vacuum_step_hafnia_less_silica_eV": -2.25, "slab_gap_eV": 2.973, "highest_filled_state_shares": {"O": 0.94, "Si": 0.05, "Hf": 0.0, "Ge": 0.0, "Ba": 0.01}, "lowest_empty_state_shares": {"O": 0.4, "Si": 0.0, "Hf": 0.6, "Ge": 0.0, "Ba": 0.0}, "threshold_shift_V": 0.344, "largest_force_left_eV_per_angstrom": 0.084, "dopants": {"Ba": {"effective_coordination_number": 4.74, "oxygen_bond_angstrom": 2.641, "share_of_its_oxygens_on_Si": 0.54, "share_of_its_oxygens_on_Hf": 0.46}, "Ge": {"effective_coordination_number": 3.98, "oxygen_bond_angstrom": 1.76, "share_of_its_oxygens_on_Si": 0.35, "share_of_its_oxygens_on_Hf": 0.45}}, "Si_O_Si_bridges": 43, "oxygens_on_one_Si": 10, "O_O_bonds": 0}, "structure_from_the_learned_potentials": {"cell_angstrom": [10.5, 10.5, 29.0], "elements": "O O O O O Si O Si O O O O Si O Si O Si O Si O O O O Si O Si Si Si O Si O O O Si O Si Si O Si Si O O Si O O Si O Si O O O O O O O Si Si O O O O Si O O O O O O Si O O Si O Hf O O O O Hf Hf O O Hf O O Hf O O Hf O Hf O O O O O Hf O Hf O O O O O O O Hf O O O Hf Hf Hf O O Hf O Hf Hf O O O Hf Hf Hf O O O O O O Hf Hf Hf O O Hf O O O O O O Hf Ge Ge O O O O Ge Ba O O O O Ge O Ba O O Ge O O O Ge", "tags": "0001011101010110011000000001011011100000001011011100110001011111101111011222212112112211212122221211222212212112211212122211112221121112111112121111111111111111111111", "positions_angstrom": [[1.98, 3.914, 7.79], [7.871, 2.614, 7.907], [5.545, 5.747, 6.412], [4.842, 7.825, 10.006], [4.013, 0.08, 5.831], [1.401, 1.192, 11.992], [2.407, 7.149, 10.838], [0.392, 4.918, 13.454], [9.98, 6.447, 5.03], [8.044, 2.169, 12.672], [4.756, 4.007, 8.179], [5.398, 2.767, 16.768], [0.583, 4.335, 8.519], [6.696, 9.726, 9.909], [3.588, 8.279, 10.892], [0.914, 9.46, 8.769], [7.845, 2.907, 6.292], [0.767, 3.915, 14.579], [2.036, 10.479, 9.342], [8.814, 4.104, 5.771], [8.344, 1.584, 5.457], [6.611, 7.559, 8.089], [1.002, 4.284, 5.376], [5.262, 9.753, 6.448], [1.362, 9.98, 6.255], [8.335, 0.04, 5.979], [10.143, 5.045, 5.87], [8.904, 0.813, 12.826], [5.351, 8.254, 5.824], [6.347, 5.829, 11.729], [10.413, 1.373, 12.566], [2.798, 0.661, 8.083], [9.594, 4.487, 12.538], [8.278, 9.995, 10.186], [4.55, 0.983, 12.842], [9.176, 7.733, 5.668], [5.084, 4.227, 6.61], [10.095, 8.07, 6.965], [2.203, 3.553, 6.202], [0.196, 9.522, 7.32], [6.27, 3.27, 6.042], [4.989, 9.603, 8.035], [4.084, 2.494, 12.38], [9.394, 0.018, 7.234], [8.704, 1.005, 9.755], [4.641, 4.164, 9.828], [2.123, 1.965, 5.896], [2.021, 5.562, 10.837], [9.115, 8.815, 9.621], [3.162, 4.696, 10.168], [6.756, 10.362, 6.319], [8.835, 9.25, 5.05], [1.571, 5.21, 12.331], [4.053, 8.628, 12.411], [10.26, 2.956, 8.692], [2.582, 0.539, 6.484], [6.294, 7.138, 6.541], [3.062, 9.649, 10.243], [7.734, 7.048, 5.86], [5.3, 6.065, 13.033], [8.427, 3.51, 10.399], [8.32, 3.626, 12.014], [5.668, 5.281, 10.334], [9.375, 6.428, 16.489], [1.365, 1.039, 10.373], [10.331, 5.324, 7.472], [4.714, 2.881, 10.906], [0.738, 5.25, 9.864], [8.802, 2.487, 9.206], [2.439, 2.409, 12.317], [3.7, 4.014, 5.793], [5.856, 8.657, 9.045], [8.699, 4.667, 19.836], [1.875, 7.277, 22.443], [5.372, 0.594, 23.97], [0.124, 0.907, 22.144], [5.371, 3.401, 23.908], [3.893, 7.224, 18.293], [8.876, 2.026, 22.438], [5.37, 0.913, 17.744], [8.242, 2.133, 16.205], [1.872, 0.594, 23.965], [3.788, 3.34, 19.819], [0.184, 10.182, 18.389], [5.376, 8.654, 23.916], [5.376, 7.278, 22.447], [6.994, 4.2, 14.826], [4.408, 3.526, 13.642], [3.626, 9.942, 23.542], [1.981, 7.465, 20.217], [0.126, 9.944, 23.54], [8.657, 9.909, 19.868], [3.624, 0.908, 22.15], [8.875, 5.841, 23.968], [5.37, 5.84, 23.97], [7.129, 8.686, 21.965], [1.783, 0.906, 18.57], [0.124, 6.16, 22.148], [8.98, 0.83, 18.487], [5.338, 7.63, 20.419], [1.873, 5.84, 23.963], [3.624, 6.161, 22.148], [1.871, 3.401, 23.903], [7.124, 6.162, 22.155], [3.048, 9.702, 17.76], [3.618, 3.43, 21.953], [0.122, 4.69, 23.532], [5.501, 9.832, 19.127], [0.124, 8.681, 21.962], [5.462, 4.668, 19.581], [10.435, 3.48, 19.868], [3.62, 4.691, 23.534], [5.373, 2.026, 22.441], [8.849, 2.175, 20.294], [0.436, 5.034, 18.773], [7.126, 9.944, 23.546], [5.388, 2.25, 20.374], [1.873, 2.026, 22.434], [7.048, 8.56, 19.812], [1.878, 8.652, 23.911], [8.873, 3.402, 23.906], [0.119, 3.432, 21.949], [1.956, 6.319, 18.391], [5.323, 5.837, 17.907], [0.142, 8.844, 19.851], [2.043, 10.044, 20.088], [7.122, 3.435, 21.955], [7.125, 0.911, 22.156], [8.876, 8.653, 23.92], [4.912, 5.437, 15.93], [3.635, 1.84, 18.411], [7.123, 4.691, 23.539], [7.085, 3.39, 19.76], [3.695, 8.762, 19.701], [7.292, 4.481, 17.721], [8.879, 0.595, 23.967], [9.007, 6.209, 18.453], [1.86, 2.508, 20.22], [3.225, 4.699, 18.416], [8.885, 7.436, 20.238], [0.118, 6.472, 14.018], [3.633, 8.684, 21.96], [0.174, 7.503, 18.398], [8.876, 7.28, 22.448], [0.344, 6.967, 15.706], [3.578, 10.068, 13.26], [7.057, 1.702, 18.528], [8.525, 10.099, 11.832], [8.616, 0.132, 14.273], [3.529, 9.712, 14.963], [2.213, 9.758, 16.131], [9.708, 7.392, 11.438], [6.988, 4.44, 12.317], [0.888, 8.681, 15.698], [8.366, 10.064, 17.074], [0.077, 2.189, 18.342], [6.99, 3.377, 16.359], [1.925, 10.356, 12.755], [2.673, 3.423, 15.916], [1.75, 6.189, 16.428], [6.028, 0.251, 15.978], [5.452, 4.872, 14.295], [7.35, 6.995, 11.505], [1.734, 0.914, 16.446], [7.009, 7.058, 18.361], [7.75, 0.457, 15.728]]}, "structure_after_r2SCAN": {"cell_angstrom": [10.5, 10.5, 29.0], "elements": "O O O O O Si O Si O O O O Si O Si O Si O Si O O O O Si O Si Si Si O Si O O O Si O Si Si O Si Si O O Si O O Si O Si O O O O O O O Si Si O O O O Si O O O O O O Si O O Si O Hf O O O O Hf Hf O O Hf O O Hf O O Hf O Hf O O O O O Hf O Hf O O O O O O O Hf O O O Hf Hf Hf O O Hf O Hf Hf O O O Hf Hf Hf O O O O O O Hf Hf Hf O O Hf O O O O O O Hf Ge Ge O O O O Ge Ba O O O O Ge O Ba O O Ge O O O Ge", "tags": "0001011101010110011000000001011011100000001011011100110001011111101111011222212112112211212122221211222212212112211212122211112221121112111112121111111111111111111111", "positions_angstrom": [[1.98, 3.914, 7.79], [7.871, 2.614, 7.907], [5.545, 5.747, 6.412], [4.849, 7.745, 9.927], [4.013, 0.08, 5.831], [1.515, 1.094, 12.018], [2.437, 7.036, 10.836], [0.422, 4.759, 13.383], [9.98, 6.447, 5.03], [8.117, 2.016, 12.64], [4.756, 4.007, 8.179], [5.595, 2.506, 16.701], [0.583, 4.335, 8.519], [6.7, 9.695, 9.922], [3.608, 8.171, 10.83], [0.914, 9.46, 8.769], [7.845, 2.907, 6.292], [0.776, 3.783, 14.538], [2.07, 10.44, 9.334], [8.814, 4.104, 5.771], [8.344, 1.584, 5.457], [6.611, 7.559, 8.089], [1.002, 4.284, 5.376], [5.262, 9.753, 6.448], [1.362, 9.98, 6.255], [8.335, 0.04, 5.979], [10.143, 5.045, 5.87], [9.024, 0.682, 12.753], [5.351, 8.254, 5.824], [6.392, 5.729, 11.729], [10.524, 1.284, 12.572], [2.798, 0.661, 8.083], [9.623, 4.344, 12.479], [8.304, 9.935, 10.104], [4.682, 0.81, 12.754], [9.176, 7.733, 5.668], [5.084, 4.227, 6.61], [10.095, 8.07, 6.965], [2.203, 3.553, 6.202], [0.196, 9.522, 7.32], [6.27, 3.27, 6.042], [4.989, 9.603, 8.035], [4.22, 2.333, 12.329], [9.394, 0.018, 7.234], [8.749, 0.944, 9.695], [4.668, 4.082, 9.819], [2.123, 1.965, 5.896], [2.059, 5.452, 10.829], [9.07, 8.733, 9.484], [3.179, 4.563, 10.177], [6.756, 10.362, 6.319], [8.835, 9.25, 5.05], [1.638, 5.006, 12.298], [4.133, 8.476, 12.331], [10.26, 2.956, 8.692], [2.582, 0.539, 6.484], [6.294, 7.138, 6.541], [3.061, 9.549, 10.22], [7.734, 7.048, 5.86], [5.384, 5.942, 13.059], [8.392, 3.421, 10.385], [8.34, 3.491, 11.997], [5.665, 5.207, 10.362], [9.522, 6.12, 16.348], [1.465, 1.001, 10.4], [10.331, 5.324, 7.472], [4.784, 2.759, 10.846], [0.752, 5.223, 9.869], [8.814, 2.44, 9.18], [2.574, 2.28, 12.382], [3.7, 4.014, 5.793], [5.858, 8.646, 9.032], [8.894, 4.307, 19.713], [2.059, 6.894, 22.254], [5.556, 0.211, 23.782], [0.308, 0.525, 21.956], [5.555, 3.018, 23.72], [4.055, 6.878, 18.135], [9.059, 1.644, 22.249], [5.561, 0.624, 17.611], [8.409, 1.839, 16.054], [2.056, 0.212, 23.777], [3.967, 2.982, 19.63], [0.357, 9.833, 18.23], [5.56, 8.272, 23.728], [5.56, 6.896, 22.259], [7.196, 3.995, 14.753], [4.596, 3.326, 13.595], [3.809, 9.56, 23.354], [2.157, 7.095, 20.04], [0.31, 9.562, 23.352], [8.837, 9.542, 19.702], [3.808, 0.526, 21.962], [9.059, 5.459, 23.779], [5.554, 5.458, 23.782], [7.312, 8.304, 21.777], [1.949, 0.562, 18.418], [0.308, 5.778, 21.96], [9.17, 0.475, 18.335], [5.521, 7.256, 20.227], [2.057, 5.458, 23.775], [3.808, 5.779, 21.959], [2.055, 3.019, 23.715], [7.308, 5.779, 21.967], [3.126, 9.303, 17.621], [3.802, 3.048, 21.765], [0.306, 4.308, 23.344], [5.664, 9.48, 18.946], [0.308, 8.299, 21.774], [5.637, 4.304, 19.436], [10.62, 3.131, 19.685], [3.804, 4.308, 23.346], [5.557, 1.644, 22.253], [9.045, 1.811, 20.124], [0.606, 4.689, 18.595], [7.31, 9.562, 23.358], [5.569, 1.877, 20.18], [2.057, 1.643, 22.246], [7.215, 8.218, 19.623], [2.062, 8.27, 23.723], [9.057, 3.02, 23.718], [0.303, 3.05, 21.761], [2.128, 5.981, 18.196], [5.512, 5.526, 17.798], [0.319, 8.484, 19.675], [2.209, 9.691, 19.945], [7.306, 3.053, 21.767], [7.308, 0.529, 21.968], [9.06, 8.271, 23.731], [5.095, 5.158, 15.856], [3.804, 1.479, 18.242], [7.306, 4.309, 23.351], [7.273, 3.047, 19.594], [3.862, 8.41, 19.521], [7.521, 4.162, 17.617], [9.063, 0.212, 23.779], [9.184, 5.841, 18.295], [2.041, 2.146, 20.048], [3.374, 4.35, 18.263], [9.062, 7.07, 20.061], [0.175, 6.331, 13.882], [3.817, 8.302, 21.772], [0.349, 7.162, 18.222], [9.06, 6.898, 22.259], [0.465, 6.73, 15.572], [3.704, 9.908, 13.192], [7.263, 1.358, 18.377], [8.67, 9.998, 11.723], [8.774, -0.104, 14.15], [3.701, 9.458, 14.873], [2.347, 9.456, 15.99], [9.754, 7.31, 11.284], [7.003, 4.307, 12.315], [0.993, 8.439, 15.546], [8.515, 9.74, 16.914], [0.248, 1.847, 18.169], [7.184, 3.095, 16.233], [2.033, 10.245, 12.766], [2.757, 3.157, 15.714], [1.9, 5.948, 16.242], [6.178, -0.013, 15.832], [5.652, 4.66, 14.213], [7.404, 6.881, 11.5], [1.911, 0.62, 16.315], [7.196, 6.735, 18.188], [7.898, 0.167, 15.594]]}, "run_times": ["melt and quench of 2 cells with the learned potential PET-MAD, 64 runs (166 atoms): 2,185 to 6,612 s each on 4 vCPUs (AMD EPYC, Intel Xeon).", "r²SCAN relaxation, 128 runs (166 atoms): 106 to 1,053 s each on 16 vCPUs (AMD EPYC, Intel Xeon).", "HSE06 single point, 4 runs (166 atoms): 388 to 528 s each on 16 vCPUs (AMD EPYC)."]}